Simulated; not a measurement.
{"formula": "LiZnN", "space_group": "F-43m", "property": "relaxed structure and formation energy", "method": {"name": "r²SCAN", "program": "dft", "known_error": "On compounds other than oxides and halides in our tests, it missed measured formation enthalpies by 0.06 eV per atom and volumes by 1.6% on average. Its competing phases and elements may have used any of our builds. Put on one zero, their energies agreed within 0.13 meV per atom in nine of ten, but about one magnetic run in fifty ended in another state."}, "notes": ["A learned potential took the relaxation's first steps, and DFT finished it. No distortion of lower symmetry was looked for, except any that an order of spins or orbitals brings, so the crystal may be unstable against one.", "The hull is built from a list of measured and predicted phases of these elements, in the same method. Most of those were relaxed by a learned potential and then loosely by DFT, which in a few left the potential's cell as it was.", "The formation energy is relative to bcc Li, hcp Zn and N₂ molecules."], "structure": {"cell": {"a": 4.863}, "sites": [["Li", "4a", 0, 0, 0], ["Zn", "4b", 0.5, 0.5, 0.5], ["N", "4c", 0.25, 0.25, 0.25]], "relaxed_in": "r²SCAN", "before_relaxation": {"source": "a measured one from the Crystallography Open Database", "space_group": "F-43m", "cell": {"a": 4.877}, "sites": [["Li", "4a", 0, 0, 0], ["Zn", "4b", 0.5, 0.5, 0.5], ["N", "4c", 0.25, 0.25, 0.25]]}}, "values": {"formation_energy_eV_per_atom": -0.389, "energy_above_hull_meV_per_atom": 0, "cohesive_energy_eV_per_atom": 3.0, "band_gap_eV": 1.05, "gap_is_direct": true, "least_direct_gap_eV": 1.05, "density_g_per_cm3": 4.98, "volume_Å3_per_atom": 9.59, "magnetic_order": "none", "dimensions_of_bonding": 3, "is_polar": false, "nearest_neighbours_Å": {"Li–N": 2.11, "Zn–N": 2.11}, "neighbours": {"Li": "4 N at 2.11 Å and 6 Zn at 2.43 Å [LiN₄ tetrahedron]", "Zn": "4 N at 2.11 Å and 6 Li at 2.43 Å [ZnN₄ tetrahedron]", "N": "4 Zn at 2.11 Å and 4 Li at 2.11 Å [NZn₄Li₄ cube]"}, "shortest_distances_of_other_pairs_Å": {"Li–Li": 3.44, "Zn–Zn": 3.44}, "lowest_mixture_of_other_formulas": [{"formula": "Li4ZnN2", "space_group": "R-3m", "share_of_atoms": 0.583, "formation_energy_eV_per_atom": -0.481, "structure_is_from": "OQMD"}, {"formula": "Zn3N2", "space_group": "Ia-3", "share_of_atoms": 0.417, "formation_energy_eV_per_atom": -0.029, "structure_is_from": "the Materials Project"}], "energy_above_that_mixture_meV_per_atom": -96}, "measured": ["Measured at an unlisted temperature: a = 4.877 Å (Juza and Hund, Naturwissenschaften 33, 121, 1946; COD 1528616). Cells that old were often given in kX units, and so may be 0.2% too short. The relaxed volume is 0.9% smaller.", "The measured enthalpy of formation is −0.475 ± 0.023 eV per atom, by oxide melt drop solution calorimetry, taken here to be of the form with space group F-43m (McHale et al., Chemistry of Materials, 1997).", "The measured band gap is 1.91 eV, at an unstated temperature, taken here to be of the form with space group F-43m (quoted by Dey et al., arXiv:2302.04861, 2023).", "A measured enthalpy of formation is usually for about 298 K, and from the elements in their standard states. It includes zero-point motion and the heat that the compound and its elements take up from 0 K, which a calculated formation energy leaves out.", "A measured gap includes the effects of vibrations and of spin–orbit coupling, which usually narrow it, and an optical one is lower again by the exciton's binding. Where the gap is indirect, a value that isn't said to be direct or indirect may be the lowest direct gap.", "Measured: band gap 1.98 eV (photoacoustic spectroscopy).", "Measured: density 4.61 g/cm³ (antifluorite type).", "Measured: formation enthalpy -137 kJ/mol (powder, high-temperature oxide melt drop solution calorimetry).", "Measured: formation enthalpy -137 kJ/mol, or -0.475 eV/atom (powder, high-temperature oxide melt drop solution calorimetry).", "Measured: volume 9.67 Å³/atom (diffraction)."], "notes_on_the_results": {"notes": ["Through its 4 N, Li shares edges with 6 Zn, and corners with 12 Li (Li–N–Li 109°) and 4 Zn. Through its 4 N, Zn shares edges with 6 Li, and corners with 4 Li and 12 Zn (Zn–N–Zn 109°).", "Learned potentials relaxed some other structures of this formula and put them higher, and DFT didn't calculate them, so one may still be lower. The nearest are in space groups Pnma and P2_1/c, and are estimated to lie about 40 and 80 meV per atom higher.", "The relaxed crystal is itself among the listed phases, one from the Materials Project, and the Materials Project or the COD lists a sample in its space group.", "No moments survive from a start with parallel spins.", "The band gap is direct, at Γ.", "At its size, the gap in r²SCAN is typically 20 to 40% too narrow, by our tests, and can be under half the real one."]}, "run_times": {"relaxation_and_ground_state": ["r²SCAN single point, 2 runs (3 atoms): 3 s (11×11×11 k-mesh) and 4 s (7×7×7 k-mesh, spin-polarised) on 4 vCPUs.", "r²SCAN relaxation (3 atoms, 7×7×7 k-mesh, 5 steps): 4 s on 4 vCPUs (Intel Xeon).", "r²SCAN single point with band energies, 2 runs (3 atoms, 7×7×7 k-mesh): 4 s (bands at 72 k-points) and 5 s (bands at 2 k-points) on 4 vCPUs (Intel Xeon).", "Together these used 80 vCPU-seconds."]}}